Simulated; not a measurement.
{"formula": "La2TiZnAs2O2", "space_group": "P-4m2", "property": "altermagnetism and spin splitting", "method": {"name": "r²SCAN", "program": "dft", "known_error": "Its classing of a given order agreed with a second analysis for all 137 antiferromagnets in our tests, so it is as sure as the calculated order and structure."}, "notes": ["These values belong to the calculated collinear order, which may well not be the real one, and another order would have others.", "In the calculated order, spins are opposed in half of the Ti–Ti pairs at 4.09 Å and in all at 5.79 Å. The real crystal's pattern can be another."], "caution": "The crystal's structure or ground state is in some doubt; see the notes after the results.", "values": {"is_altermagnet": false, "largest_spin_moment_within_a_sphere_μB": 0.7}, "structure": {"cell": {"a": 4.093, "c": 9.235}, "sites": [["La", "2g", 0, 0.5, 0.3687], ["Ti", "1a", 0, 0, 0], ["Zn", "1b", 0.5, 0.5, 0], ["As", "2g", 0, 0.5, 0.832], ["O", "1c", 0.5, 0.5, 0.5], ["O", "1d", 0, 0, 0.5]], "relaxed_in": "r²SCAN", "starting_structure": "a calculated one from the Open Quantum Materials Database"}, "ground_state": {"method": "r²SCAN", "program": "dft", "energy_above_hull_meV_per_atom": 94, "magnetic_order": "antiferromagnetic"}, "notes_on_the_results": {"notes": ["It isn't an altermagnet, since a translation takes one spin's atoms to the other's, which makes the two spins' bands the same at every k-point. None of the orders that were searched is one.", "The remaining notes are on the crystal's structure and ground state.", "DFT often gives a metal weak moments that the real one lacks, so this one's may not be real.", "In its magnetic order, a distortion shifts atoms by up to 0.01 Å, which is averaged out in the structure that is given."]}}